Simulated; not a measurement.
{"series": "H replaced by X (9.1 per nm², or 1/2 for each (1×1) cell of the unreconstructed face), on diamond(111), with one H on each top C atom", "what_changes": "the halogen X", "about": "These values are gathered from the members' own records, and the series may have further members that aren't given here. A pair of members is compared in the methods that have both. The methods disagree on it if two put it in opposite orders, each by more than any stated margin, and it's otherwise too close to tell if one is within that margin. Signs are counted likewise. A percentage is null where the mean size is within the margin. Agreement between methods doesn't show that they're right.", "quantities": [{"quantity": "the mean energy of H(surface) + HX(g) → X(surface) + H₂(g), in eV", "methods_and_checks": ["r²SCAN+rVV10, on the lowest structures that a search on learned potentials and DFT's relaxations found. A mean or a change counts from the starting surface. RPBE, rev-vdW-DF2 and HSE06 are single points on the r²SCAN+rVV10 structures and lattice, and of those only rev-vdW-DF2 has dispersion. The cell keeps the untreated lattice, so a modified layer can be strained. Energies have no zero-point, thermal or spin–orbit terms, and none is a barrier. Against measurements, r²SCAN+rVV10 overbound atoms on metals by a mean 12% of their bonds (28% for halogens), where RPBE erred by 5%, and its shifts of levels were off by 38%. Both missed our marks. No binding energy was checked on a semiconductor."], "members": [{"member": "F", "note": "The added atoms lie on the surface, and break none of its back bonds.", "r²SCAN+rVV10": 0.79, "RPBE": 1.05, "rev-vdW-DF2": 0.8, "HSE06": 1.03}, {"member": "Cl", "note": "The added atoms lie on the surface, and break none of its back bonds.", "r²SCAN+rVV10": 1.27, "RPBE": 1.72, "rev-vdW-DF2": 1.18, "HSE06": 1.59}, {"member": "Br", "note": "The added atoms lie on the surface, and break none of its back bonds. Formed, and still on the surface: 1 HBr.", "r²SCAN+rVV10": 1.38, "RPBE": 1.83, "rev-vdW-DF2": 1.33, "HSE06": 1.77}, {"member": "I", "note": "The added atoms lie on the surface, and break none of its back bonds. Of the added I, 8 pairs lie only 3.19 Å apart, against 2.67 in I₂(g). That is beyond our limit for a bond, and they may be partly bonded or only crowded.", "r²SCAN+rVV10": 2.02, "RPBE": 2.59, "rev-vdW-DF2": 1.87, "HSE06": 2.47}], "agreement": {"margin": 0.03, "all methods": {"on_each_member's_sign": {"agree": 4, "disagree": 0}, "on_each_pair's_order": {"agree": 6, "disagree": 0}}, "RPBE against r²SCAN+rVV10": {"on_each_member's_sign": {"agree": 4, "disagree": 0}, "on_each_pair's_order": {"agree": 6, "disagree": 0}, "mean_difference": 0.432, "mean_absolute_difference_as_percent_of_the_mean_size": 31.7, "mean_absolute_difference_in_changes_between_members_as_percent_of_their_mean_size": 24.5}, "rev-vdW-DF2 against r²SCAN+rVV10": {"on_each_member's_sign": {"agree": 4, "disagree": 0}, "on_each_pair's_order": {"agree": 6, "disagree": 0}, "mean_difference": -0.07, "mean_absolute_difference_as_percent_of_the_mean_size": 5.5, "mean_absolute_difference_in_changes_between_members_as_percent_of_their_mean_size": 13.7}, "HSE06 against r²SCAN+rVV10": {"on_each_member's_sign": {"agree": 4, "disagree": 0}, "on_each_pair's_order": {"agree": 6, "disagree": 0}, "mean_difference": 0.35, "mean_absolute_difference_as_percent_of_the_mean_size": 25.6, "mean_absolute_difference_in_changes_between_members_as_percent_of_their_mean_size": 18.4}}}, {"quantity": "the rise of the vacuum level over the slab's inside, in eV", "methods_and_checks": ["r²SCAN+rVV10, on the lowest structures that a search on learned potentials and DFT's relaxations found. A mean or a change counts from the starting surface. RPBE, rev-vdW-DF2 and HSE06 are single points on the r²SCAN+rVV10 structures and lattice, and of those only rev-vdW-DF2 has dispersion. The cell keeps the untreated lattice, so a modified layer can be strained. Energies have no zero-point, thermal or spin–orbit terms, and none is a barrier. Against measurements, r²SCAN+rVV10 overbound atoms on metals by a mean 12% of their bonds (28% for halogens), where RPBE erred by 5%, and its shifts of levels were off by 38%. Both missed our marks. No binding energy was checked on a semiconductor."], "members": [{"member": "F", "r²SCAN+rVV10": 2.59, "RPBE": 2.49, "rev-vdW-DF2": 2.48, "HSE06": 2.76}, {"member": "Cl", "r²SCAN+rVV10": 2.27, "RPBE": 2.18, "rev-vdW-DF2": 2.09, "HSE06": 2.32}, {"member": "Br", "r²SCAN+rVV10": 2.58, "RPBE": 2.45, "rev-vdW-DF2": 2.34, "HSE06": 2.61}, {"member": "I", "r²SCAN+rVV10": 2.17, "RPBE": 2.03, "rev-vdW-DF2": 1.97, "HSE06": 2.13}], "agreement": {"margin": 0.03, "all methods": {"on_each_member's_sign": {"agree": 4, "disagree": 0}, "on_each_pair's_order": {"agree": 5, "disagree": 0, "too_close_to_tell": 1}}, "RPBE against r²SCAN+rVV10": {"on_each_member's_sign": {"agree": 4, "disagree": 0}, "on_each_pair's_order": {"agree": 5, "disagree": 0, "too_close_to_tell": 1}, "mean_difference": -0.115, "mean_absolute_difference_as_percent_of_the_mean_size": 4.8, "mean_absolute_difference_in_changes_between_members_as_percent_of_their_mean_size": 11.5}, "rev-vdW-DF2 against r²SCAN+rVV10": {"on_each_member's_sign": {"agree": 4, "disagree": 0}, "on_each_pair's_order": {"agree": 5, "disagree": 0, "too_close_to_tell": 1}, "mean_difference": -0.183, "mean_absolute_difference_as_percent_of_the_mean_size": 7.6, "mean_absolute_difference_in_changes_between_members_as_percent_of_their_mean_size": 26.1}, "HSE06 against r²SCAN+rVV10": {"on_each_member's_sign": {"agree": 4, "disagree": 0}, "on_each_pair's_order": {"agree": 5, "disagree": 0, "too_close_to_tell": 1}, "mean_difference": 0.0525, "mean_absolute_difference_as_percent_of_the_mean_size": 3.0, "mean_absolute_difference_in_changes_between_members_as_percent_of_their_mean_size": 41.4}}}, {"quantity": "the energy to take off CX(g), in eV", "methods_and_checks": ["r²SCAN+rVV10. Each value is one local removal from the lowest structure that a search found, with ligands from within 5 Å. What stays behind was only relaxed, so a value is an upper bound, and can jump by several eV between members with the atom that was within reach and how well its hole heals. All the methods share those structures, so their agreement doesn't make such a jump a trend in etching. None has been checked against a measurement. RPBE, rev-vdW-DF2 and HSE06 are single points on the r²SCAN+rVV10 structures and lattice, and of those only rev-vdW-DF2 has dispersion. The cell keeps the untreated lattice, so a modified layer can be strained. Energies have no zero-point, thermal or spin–orbit terms, and none is a barrier."], "members": [{"member": "F", "note": "Bonds cut: 3 C–C. It had 1 of its 1 ligand already.", "r²SCAN+rVV10": 9.65, "RPBE": 8.52, "rev-vdW-DF2": 9.54, "HSE06": 9.78}, {"member": "Cl", "note": "Bonds cut: 3 C–C. It had 1 of its 1 ligand already.", "r²SCAN+rVV10": 8.48, "RPBE": 7.01, "rev-vdW-DF2": 8.49, "HSE06": 8.54}, {"member": "Br", "note": "Bonds cut: 3 C–C. It had 1 of its 1 ligand already. For this product no atom was tried with its neighbours' ligands, which could cost less. Its own record lists a doubt.", "r²SCAN+rVV10": 8.92, "RPBE": 7.17, "rev-vdW-DF2": 8.61, "HSE06": 8.82}], "agreement": {"margin": 0.03, "all methods": {"on_each_member's_sign": {"agree": 3, "disagree": 0}, "on_each_pair's_order": {"agree": 3, "disagree": 0}}, "RPBE against r²SCAN+rVV10": {"on_each_member's_sign": {"agree": 3, "disagree": 0}, "on_each_pair's_order": {"agree": 3, "disagree": 0}, "mean_difference": -1.45, "mean_absolute_difference_as_percent_of_the_mean_size": 16.1, "mean_absolute_difference_in_changes_between_members_as_percent_of_their_mean_size": 53.0}, "rev-vdW-DF2 against r²SCAN+rVV10": {"on_each_member's_sign": {"agree": 3, "disagree": 0}, "on_each_pair's_order": {"agree": 3, "disagree": 0}, "mean_difference": -0.137, "mean_absolute_difference_as_percent_of_the_mean_size": 1.6, "mean_absolute_difference_in_changes_between_members_as_percent_of_their_mean_size": 27.4}, "HSE06 against r²SCAN+rVV10": {"on_each_member's_sign": {"agree": 3, "disagree": 0}, "on_each_pair's_order": {"agree": 3, "disagree": 0}, "mean_difference": 0.03, "mean_absolute_difference_as_percent_of_the_mean_size": 1.1, "mean_absolute_difference_in_changes_between_members_as_percent_of_their_mean_size": 19.7}}}, {"quantity": "the energy to take off CX₂(g), in eV", "methods_and_checks": ["r²SCAN+rVV10. Each value is one local removal from the lowest structure that a search found, with ligands from within 5 Å. What stays behind was only relaxed, so a value is an upper bound, and can jump by several eV between members with the atom that was within reach and how well its hole heals. All the methods share those structures, so their agreement doesn't make such a jump a trend in etching. None has been checked against a measurement. RPBE, rev-vdW-DF2 and HSE06 are single points on the r²SCAN+rVV10 structures and lattice, and of those only rev-vdW-DF2 has dispersion. The cell keeps the untreated lattice, so a modified layer can be strained. Energies have no zero-point, thermal or spin–orbit terms, and none is a barrier."], "members": [{"member": "F", "note": "Bonds cut: 3 C–C and 1 C–F. It had 1 of its 2 ligands, and took 1 from other atoms.", "r²SCAN+rVV10": 8.86, "RPBE": 7.18, "rev-vdW-DF2": 8.36, "HSE06": 8.86}, {"member": "Cl", "note": "Bonds cut: 1 C–Cl and 3 C–C. It had 1 of its 2 ligands, and took 1 from other atoms.", "r²SCAN+rVV10": 7.28, "RPBE": 5.16, "rev-vdW-DF2": 7.28, "HSE06": 7.17}, {"member": "Br", "note": "Bonds cut: 3 C–C, 1 Br–H and 1 C–Br. It had none of its 2 ligands, and took 2 from other atoms. Its own record lists a doubt.", "r²SCAN+rVV10": 7.94, "RPBE": 5.49, "rev-vdW-DF2": 7.41, "HSE06": 7.59}, {"member": "I", "note": "Bonds cut: 1 C–I and 3 C–C. It had 1 of its 2 ligands, and took 1 from other atoms.", "r²SCAN+rVV10": 4.18, "RPBE": 1.48, "rev-vdW-DF2": 4.05, "HSE06": 3.88}], "agreement": {"margin": 0.03, "all methods": {"on_each_member's_sign": {"agree": 4, "disagree": 0}, "on_each_pair's_order": {"agree": 6, "disagree": 0}}, "RPBE against r²SCAN+rVV10": {"on_each_member's_sign": {"agree": 4, "disagree": 0}, "on_each_pair's_order": {"agree": 6, "disagree": 0}, "mean_difference": -2.24, "mean_absolute_difference_as_percent_of_the_mean_size": 31.7, "mean_absolute_difference_in_changes_between_members_as_percent_of_their_mean_size": 23.1}, "rev-vdW-DF2 against r²SCAN+rVV10": {"on_each_member's_sign": {"agree": 4, "disagree": 0}, "on_each_pair's_order": {"agree": 6, "disagree": 0}, "mean_difference": -0.29, "mean_absolute_difference_as_percent_of_the_mean_size": 4.1, "mean_absolute_difference_in_changes_between_members_as_percent_of_their_mean_size": 13.3}, "HSE06 against r²SCAN+rVV10": {"on_each_member's_sign": {"agree": 4, "disagree": 0}, "on_each_pair's_order": {"agree": 6, "disagree": 0}, "mean_difference": -0.19, "mean_absolute_difference_as_percent_of_the_mean_size": 2.7, "mean_absolute_difference_in_changes_between_members_as_percent_of_their_mean_size": 8.4}}}, {"quantity": "the energy to take off CX₄(g), in eV", "methods_and_checks": ["r²SCAN+rVV10. Each value is one local removal from the lowest structure that a search found, with ligands from within 5 Å. What stays behind was only relaxed, so a value is an upper bound, and can jump by several eV between members with the atom that was within reach and how well its hole heals. All the methods share those structures, so their agreement doesn't make such a jump a trend in etching. None has been checked against a measurement. RPBE, rev-vdW-DF2 and HSE06 are single points on the r²SCAN+rVV10 structures and lattice, and of those only rev-vdW-DF2 has dispersion. The cell keeps the untreated lattice, so a modified layer can be strained. Energies have no zero-point, thermal or spin–orbit terms, and none is a barrier."], "members": [{"member": "F", "note": "Bonds cut: 3 C–F and 3 C–C. It had 1 of its 4 ligands, and took 3 from other atoms. Its own record lists a doubt.", "r²SCAN+rVV10": 8.7, "RPBE": 6.95, "rev-vdW-DF2": 8.62, "HSE06": 8.56}, {"member": "Cl", "note": "Bonds cut: 3 C–Cl and 3 C–C. It had 1 of its 4 ligands, and took 3 from other atoms. Its own record lists a doubt.", "r²SCAN+rVV10": 6.58, "RPBE": 3.57, "rev-vdW-DF2": 6.64, "HSE06": 6.05}, {"member": "Br", "note": "Bonds cut: 3 C–C, 1 Br–H and 2 C–Br. It had 1 of its 4 ligands, and took 3 from other atoms. Its own record lists a doubt.", "r²SCAN+rVV10": 5.45, "RPBE": 2.65, "rev-vdW-DF2": 5.16, "HSE06": 4.58}, {"member": "I", "note": "Bonds cut: 3 C–C and 3 C–I. It had 1 of its 4 ligands, and took 3 from other atoms. Its own record lists a doubt.", "r²SCAN+rVV10": 0.04, "RPBE": -3.37, "rev-vdW-DF2": 0.51, "HSE06": -0.93}], "agreement": {"margin": 0.03, "all methods": {"on_each_member's_sign": {"agree": 3, "disagree": 1}, "on_each_pair's_order": {"agree": 6, "disagree": 0}}, "RPBE against r²SCAN+rVV10": {"on_each_member's_sign": {"agree": 3, "disagree": 1}, "on_each_pair's_order": {"agree": 6, "disagree": 0}, "mean_difference": -2.74, "mean_absolute_difference_as_percent_of_the_mean_size": 52.8, "mean_absolute_difference_in_changes_between_members_as_percent_of_their_mean_size": 19.1}, "rev-vdW-DF2 against r²SCAN+rVV10": {"on_each_member's_sign": {"agree": 4, "disagree": 0}, "on_each_pair's_order": {"agree": 6, "disagree": 0}, "mean_difference": 0.04, "mean_absolute_difference_as_percent_of_the_mean_size": 4.3, "mean_absolute_difference_in_changes_between_members_as_percent_of_their_mean_size": 8.9}, "HSE06 against r²SCAN+rVV10": {"on_each_member's_sign": {"agree": 3, "disagree": 1}, "on_each_pair's_order": {"agree": 6, "disagree": 0}, "mean_difference": -0.627, "mean_absolute_difference_as_percent_of_the_mean_size": 12.1, "mean_absolute_difference_in_changes_between_members_as_percent_of_their_mean_size": 10.4}}}]}